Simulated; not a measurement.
{"step": "CH2CC* → CHCC* + H*", "face": "RhAl(110)", "about": "Part of a network of reactions for the thermal atomic layer deposition of RhAl on itself. The slab was cut from the crystal at rev-vdW-DF2's lattice (a = 2.990 Å), and is 6.4 Å thick, with its lowest 50% of atoms held and Al and Rh outermost. In rev-vdW-DF2 it had the lowest surface energy of 8 endings of 5 low-index faces that aren't polar, each in its smallest cell, at chemical potentials midway between those of the film's equilibria with its two neighbouring solids. In rev-vdW-DF2's tests of this slab with Cl, CO and an adatom, a finer k-mesh than the energies' moved an energy of adsorption by up to 0.04 eV (2.3%), a wider cell (where the site was the same) by 0.009 eV (0.5%), and more held layers by 0.06 eV (3.7%), where the percentages are of those energies' mean size.", "method": "Plane-wave PAW DFT in our DFT code. rev-vdW-DF2 made the structures and vibrations, from starts that learned potentials proposed, and r²SCAN+rVV10, optB88-vdW and RPBE are single points on those structures. optB88-vdW is close kin to rev-vdW-DF2, so their agreement shows little, and RPBE has no dispersion, so it binds large fragments too weakly. A star marks what is adsorbed. Each fragment is alone in its cell on a clean face, where a film that grows is crowded and rough. Energies are electronic, with no zero-point energy unless they say so. The slab is Al32Rh32, with its lowest 32 atoms held, in a cell of 1.01 nm² by 22.5 Å, with a dipole correction. Its k-mesh is 2×2 shifted for structures and 3×3 for energies, which are extrapolated from a Gaussian smearing of 0.2 eV. Each energy had a search for lower electronic states. rev-vdW-DF2's also tested for a magnet, and the other methods have spin only where it found one. Wavenumbers are with the slab held still, so by the reduced mass the stretch of a bond to one of its atoms is too low, by up to about half where that atom is much the lighter. Reactants and products are each at their lowest found, and apart, from runs that aren't among those timed here. Atoms count as bonded within 1.22 times the sum of their covalent radii plus 0.1 Å, and hollows of different stacking aren't told apart.", "search": "The learned potential PET-MAD began 18 scans and 40 guesses with the bonds half made, and refined the lowest, which it also tried at 24 other places. Another learned potential climbed from 32 copies of the lowest tops. DFT tried 3 of the lowest paths, and a lower one may exist. Moves between sites and conformers are taken to be faster than the step. One calculator jumped between all these structures, which is the likely cause of any warning on its trajectory's energy.", "known_errors": ["Against 15 barriers of small molecules on Ru, Rh, Ir and NiAl, derived from measurements (three are those of functionals that match molecular beams, one of them RPBE), the mean absolute error was 0.41 eV (46% of the mean size) in rev-vdW-DF2, 0.50 (55%) in r²SCAN+rVV10, 0.35 (39%) in optB88-vdW and 0.16 (18%) in RPBE. On average rev-vdW-DF2 put the 7 from the gas 0.56 eV (77%) too low, the 5 splittings on the surface 0.29 eV (31%) too low and the 3 recombinations 0.28 eV (22%) too high. In rev-vdW-DF2, 29 differences between them of over 0.2 eV (0.87 on average) were 58% off, and 86% had the right sign. So rev-vdW-DF2 missed our pass mark (0.2 eV and 25%, with differences under 50% off and 85% right in sign). RPBE met it. Trends between faces are barely tested. No measured case had a halogen, a precursor or a large ligand, or was on Mo or a silicide.", "A random 162 steps were searched again on PET-MAD alone, about three times as hard and from another seed. In rev-vdW-DF2 its top was over 0.1 eV lower (about 14% of a typical barrier) in 24, and that much higher in 11. Only 10 of the lower ones were converged saddles that lead to the products, and those were at most 0.5 eV lower.", "As a test of the program alone, VASP made r²SCAN+rVV10 single points on the same structures for 1099 steps of smaller fragments without spin. Its barriers differed from our DFT code's by a mean 0.004 eV (0.6% of their mean size), and by at most 0.03."], "outcome": "The top is a saddle that was converged on DFT's forces, with a negative curvature along its mode. DFT relaxations from its two sides gave the structures before and after it. Those could stop at 0.05 eV/Å, so either may be a shelf and no true minimum.", "top_above_the_reactants_eV": {"rev-vdW-DF2": 1.1, "r²SCAN+rVV10": 1.14, "optB88-vdW": 1.13, "RPBE": 1.24, "range": "0.14 eV, 12% of their mean size (0.04 eV without RPBE)"}, "reaction_energy_eV": {"rev-vdW-DF2": 0.36, "r²SCAN+rVV10": 0.34, "optB88-vdW": 0.37, "RPBE": 0.51, "range": "0.17 eV, 43% of their mean size (0.03 eV without RPBE)", "signs": "agree"}, "rates": {"about": "By transition-state theory, at kT/h over the highest in free energy of the top and the two sides, with no tunnelling, diffusion or count of equivalent paths. Where two fragments meet, a constant is per site, and is to be multiplied by both coverages. The adsorbate's atoms vibrate harmonically on a rigid slab, with imaginary modes and those under 50 cm⁻¹ raised to that, which understates the entropy of what is loosely bound.", "°C": [200, 300, 400], "forward": {"rev-vdW-DF2_zero_point_change_to_the_top_eV": -0.14, "rev-vdW-DF2_prefactor_over_the_top_at_300_°C_per_s": "5.6e+12", "log10_rate_constant_per_s": {"rev-vdW-DF2": [2.5, 4.3, 5.6], "r²SCAN+rVV10": [2.1, 4.0, 5.4], "optB88-vdW": [2.2, 4.1, 5.4], "RPBE": [1.1, 3.1, 4.6], "range": [1.4, 1.2, 1.0], "range_without_RPBE": [0.4, 0.3, 0.2]}}, "backward": {"rev-vdW-DF2_zero_point_change_to_the_top_eV": 0.0, "rev-vdW-DF2_prefactor_over_the_top_at_300_°C_per_s": "9.7e+12", "log10_rate_constant_per_s": {"rev-vdW-DF2": [5.1, 6.5, 7.5], "r²SCAN+rVV10": [4.5, 6.0, 7.1], "optB88-vdW": [4.9, 6.4, 7.4], "RPBE": [5.3, 6.7, 7.7], "range": [0.8, 0.7, 0.6], "range_without_RPBE": [0.6, 0.5, 0.4]}}}, "in_rev-vdW-DF2": {"apart": {"CH2CC*": "C to 2 Al and 1 Rh (×2); C to 1 Rh", "CHCC*": "C to 1 Al and 2 Rh; C to 1 Al and 1 Rh (×2)", "H*": "H to 1 Al and 2 Rh"}, "along_the_path": {"before": {"eV_against_the_top_on_the_structures_mesh": -0.88, "parting_C3–H4_Å": 1.1, "bonded": "C to 1 Al and 2 Rh; C to 1 Al and 1 Rh; C to 1 Rh"}, "top": {"eV_against_the_top_on_the_structures_mesh": 0.0, "parting_C3–H4_Å": 1.72, "bonded": "C to 1 Al and 2 Rh; C to 1 Al; C to 1 Al and 1 Rh; H to 1 Rh"}, "after": {"eV_against_the_top_on_the_structures_mesh": -0.38, "parting_C3–H4_Å": 2.67, "bonded": "C to 1 Al and 2 Rh; C to 1 Al and 1 Rh (×2); H to 1 Rh"}}, "at_the_top": {"bonds_to_the_slab_Å": {"C1–Al(s)": [2.09], "C1–Rh(s)": [2.1, 2.24], "C2–Al(s)": [2.18], "C3–Al(s)": [2.06], "C3–Rh(s)": [2.27], "H4–Rh(s)": [1.63]}, "own_bonds_Å": {"C1–C2": 1.29, "C2–C3": 1.42, "C3–H5": 1.09}, "bader_charge_e": -1.47, "bader_charges_e": {"C1": -0.46, "C2": -0.52, "C3": -0.56, "H4": -0.02, "H5": 0.08}, "work_function_eV": {"clean": 5.05, "with_it": 4.86}, "d_band_centre_of_the_bonded_atoms_when_clean_eV": -1.61, "largest_move_of_a_slab_atom_Å": 0.3, "wavenumbers_cm-1": "850i 190 246 310 345 397 452 510 519 790 953 1096 1716 1802 3054", "structure_Å": "C1 0.00 0.00 1.27; C2 0.17 -1.24 1.59; C3 0.50 -2.62 1.59; H4 2.19 -2.92 1.56; H5 0.46 -3.16 2.54; Al(s) 1.27 -0.72 -0.22; Rh(s) 0.09 1.62 -0.06; Rh(s) -1.61 -0.62 -0.16; Al(s) -0.72 -3.20 0.04; Rh(s) 1.97 -3.19 -0.04"}}, "run_times": ["a search for a fragment's poses with the learned potential PET-MAD (69 atoms): 258 s on 16 vCPUs (Intel Xeon).", "a search for a step's saddles with the learned potential PET-MAD (69 atoms): 327 s on 16 vCPUs (Intel Xeon).", "rev-vdW-DF2 search for a saddle and its ends in our DFT code, with the learned potential PET-MAD choosing the steps (69 atoms): 510 s on 16 vCPUs (Intel Xeon).", "rev-vdW-DF2 relaxation of a slab in our DFT code (64 atoms): 21 s on 16 vCPUs (AMD EPYC).", "rev-vdW-DF2 single point on a slab in our DFT code, with a search for lower electronic states, 3 runs (64 to 69 atoms): 12 to 149 s each on 16 vCPUs (AMD EPYC).", "r²SCAN+rVV10 single point on a slab in our DFT code, with a search for lower electronic states, 2 runs (64 to 69 atoms): 55 to 92 s each on 16 vCPUs (AMD EPYC).", "optB88-vdW single point on a slab in our DFT code, with a search for lower electronic states, 2 runs (64 to 69 atoms): 19 to 36 s each on 16 vCPUs (AMD EPYC).", "RPBE single point on a slab in our DFT code, with a search for lower electronic states, 2 runs (64 to 69 atoms): 16 to 22 s each on 16 vCPUs (AMD EPYC).", "searches for saddles and their ends with a learned potential, and not DFT (69 atoms): 12 s on one shared H100.", "rev-vdW-DF2 force constants of an adsorbate by finite differences in our DFT code (69 atoms): 337 s on 16 vCPUs (AMD EPYC)."]}